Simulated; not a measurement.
{"formula": "LaMgAl11O19", "space_group": "P6_3mc", "property": "dielectric response", "method": {"name": "r²SCAN perturbation theory, at 0 K", "program": "dft", "known_error": "In our tests against measurements, in r²SCAN, electronic permittivities of main-group and closed-shell compounds were typically 4% too high (65 crystals), and static ones under 20 were 4% off (85, mostly measured at room temperature)."}, "notes": ["The indices and the reflectance, at normal incidence, hold well below the gap and above the vibrations, and the polarisability is by Clausius and Mossotti's relation. A single permittivity is a mean over directions, and the single index and the reflectance follow from the mean electronic permittivity. The principal indices are listed lowest first, and the birefringence is their spread.", "Tensors have x along a and y in the plane of a and b, and a Born tensor is that of the atom at its site's listed position, with a row for each direction of the field. An element's sites are numbered in the structure's order.", "The listed frequencies are harmonic, at Γ and transverse, with each degenerate set given once. Stability away from Γ wasn't calculated.", "The static permittivity is for a cell that keeps its shape, so it leaves out any part from a piezoelectric strain.", "The remaining notes are on the crystal's structure and ground state.", "The gap in r²SCAN is typically 20 to 30% too narrow, by our tests."], "values": {"static_permittivity": 12.5, "electronic_permittivity": 3.24, "ionic_permittivity": 9.24, "refractive_index": 1.8, "principal_refractive_indices": [1.795, 1.801, 1.801], "birefringence": 0.006, "reflectance_below_the_gap": 0.081, "electronic_polarisability_Å3_per_formula_unit": 30.4, "static_permittivity_tensor": [[12.7, 0, 0], [0, 12.7, 0], [0, 0, 12.0]], "electronic_permittivity_tensor": [[3.24, 0, 0], [0, 3.24, 0], [0, 0, 3.22]], "born_charges_e": [{"site": "La", "mean": 4.15, "tensor": [[4.13, 0, 0], [0, 4.13, 0], [0, 0, 4.19]]}, {"site": "Mg", "mean": 2.11, "tensor": [[2.04, 0, 0], [0, 2.04, 0], [0, 0, 2.25]]}, {"site": "Al1", "mean": 2.9, "tensor": [[2.64, 0, 0], [0, 2.64, 0], [0, 0, 3.42]]}, {"site": "Al2", "mean": 2.74, "tensor": [[2.66, 0, 0], [0, 2.66, 0], [0, 0, 2.89]]}, {"site": "Al3", "mean": 2.97, "tensor": [[3.13, 0, 0], [0, 3.13, 0], [0, 0, 2.64]]}, {"site": "Al4", "mean": 2.99, "tensor": [[3.13, 0, 0], [0, 3.13, 0], [0, 0, 2.71]]}, {"site": "Al5", "mean": 2.95, "tensor": [[2.86, 0, 0], [0, 2.86, 0], [0, 0, 3.15]]}, {"site": "Al6", "mean": 2.88, "tensor": [[3.02, -0.21, 0.12], [-0.21, 2.78, -0.07], [0.14, -0.08, 2.85]]}, {"site": "Al7", "mean": 2.88, "tensor": [[3.01, -0.15, -0.14], [-0.15, 2.84, 0.08], [-0.25, 0.15, 2.79]]}, {"site": "O1", "mean": -1.9, "tensor": [[-1.89, 0, 0], [0, -1.89, 0], [0, 0, -1.91]]}, {"site": "O2", "mean": -1.94, "tensor": [[-1.81, 0, 0], [0, -1.81, 0], [0, 0, -2.19]]}, {"site": "O3", "mean": -1.95, "tensor": [[-1.91, 0, 0], [0, -1.91, 0], [0, 0, -2.02]]}, {"site": "O4", "mean": -2.05, "tensor": [[-1.85, 0, 0], [0, -1.85, 0], [0, 0, -2.46]]}, {"site": "O5", "mean": -1.94, "tensor": [[-1.87, -0.03, 0], [-0.03, -1.9, 0], [-0.01, 0, -2.05]]}, {"site": "O6", "mean": -2.04, "tensor": [[-2.1, 0.15, -0.11], [0.15, -1.92, 0.07], [-0.08, 0.05, -2.1]]}, {"site": "O7", "mean": -2.08, "tensor": [[-2.34, 0.06, -0.05], [0.06, -2.27, 0.03], [-0.06, 0.03, -1.64]]}, {"site": "O8", "mean": -2.02, "tensor": [[-2.05, 0.06, -0.13], [0.06, -1.98, 0.08], [-0.16, 0.09, -2.02]]}, {"site": "O9", "mean": -2.01, "tensor": [[-2.05, 0.11, 0.1], [0.11, -1.93, -0.06], [0.12, -0.07, -2.05]]}], "infrared_active_frequencies_cm-1": [97, 126, 134, 197, 235, 252, 284, 285, 302, 318, 320, 324, 337, 341, 348, 355, 378, 398, 417, 425, 431, 440, 456, 464, 465, 492, 509, 512, 516, 541, 550, 567, 575, 581, 589, 597, 615, 629, 646, 661, 665, 671, 682, 695, 707, 712, 714, 739, 743, 766, 774, 802, 813, 829, 866], "permittivity_that_each_adds": [2.46, 0.58, 0.01, 0.25, 0.26, 0.02, 0.04, 0.2, 0.27, 0.02, 0.1, 0.11, 0.04, 0.02, 0.15, 0.19, 0.0, 0.04, 0.17, 0.12, 1.02, 0.0, 0.19, 0.59, 0.25, 0.16, 0.02, 0.25, 0.01, 0.36, 0.0, 0.06, 0.23, 0.05, 0.28, 0.01, 0.01, 0.01, 0.18, 0.05, 0.04, 0.03, 0.02, 0.0, 0.08, 0.01, 0.04, 0.12, 0.08, 0.01, 0.01, 0.01, 0.0, 0.0, 0.0], "other_optical_frequencies_cm-1": [67, 76, 109, 118, 125, 183, 183, 188, 220, 238, 241, 243, 271, 272, 278, 296, 298, 315, 320, 323, 337, 337, 341, 349, 370, 386, 394, 394, 416, 417, 417, 427, 434, 440, 446, 455, 471, 506, 526, 528, 536, 536, 540, 547, 558, 561, 561, 577, 581, 587, 591, 615, 615, 635, 649, 659, 673, 681, 684, 695, 706, 715, 723, 738, 762, 777, 793, 815, 833, 859, 888], "highest_polar_longitudinal_frequency_cm-1": 887}, "measured": ["Measured on LaMgAl11O19 (hexagonal, P63/mmc): refractive index 1.769 (single crystal, in the basal plane).", "Measured on LaMgAl11O19 (hexagonal, P63/mmc): refractive index 1.764 (single crystal, along c).", "Measured on LaMgAl11O19 (P63/mmc): static permittivity 14 (ceramic, at 7 GHz).", "Measured on La(MgAl11)O19 (hexagonal, P63/mmc): static permittivity 13.5."], "structure": {"cell": {"a": 5.587, "c": 22.082}, "sites": [["La", "2b", "1/3", "2/3", 0.0005], ["Mg", "2b", "1/3", "2/3", 0.2759], ["Al", "2a", 0, 0, 0.252], ["Al", "2a", 0, 0, 0.4859], ["Al", "2b", "1/3", "2/3", 0.4374], ["Al", "2b", "1/3", "2/3", 0.5585], ["Al", "2b", "1/3", "2/3", 0.7233], ["Al", "6c", 0.1668, 0.8332, 0.8561], ["Al", "6c", 0.1685, 0.8315, 0.1411], ["O", "2a", 0, 0, 0.1037], ["O", "2a", 0, 0, 0.4026], ["O", "2b", "1/3", "2/3", 0.1871], ["O", "2b", "1/3", "2/3", 0.8051], ["O", "6c", 0.148, 0.852, 0.3054], ["O", "6c", 0.1566, 0.8434, 0.6983], ["O", "6c", 0.1805, 0.8195, 0.4981], ["O", "6c", 0.4935, 0.5065, 0.9002], ["O", "6c", 0.4963, 0.5037, 0.0972]], "relaxed_in": "r²SCAN", "starting_structure": "a calculated one from the Materials Project"}, "ground_state": {"method": "r²SCAN", "program": "dft", "energy_above_hull_meV_per_atom": 0, "magnetic_order": "none"}, "notes_on_the_results": {"notes": ["Of the 9.24 that the ions add to the mean permittivity, 2.46 comes from the vibration at 97 cm⁻¹ (kinetic energy 78% La and 11% O) and 1.02 from that at 431 cm⁻¹ (55% O and 45% Al). The polar vibrations' mean frequency, weighted by what each adds and taken over inverse squares, is 165 cm⁻¹.", "The lowest optical vibration's kinetic energy is 60% La, 20% Al and 18% O, and the highest one's 58% O and 40% Al."]}, "run_times": {"this_property": ["r²SCAN DFPT Γ-point phonons, permittivity and Born charges with their ground state (64 atoms, 16 k-points, further k-points of its own for the field's response): 4.4 min on 16 vCPUs (Intel Xeon)."]}}